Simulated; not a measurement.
{"formula": "Ru2TiSi", "space_group": "Fm-3m", "property": "relaxed structure and ground state", "method": {"name": "r²SCAN+D4", "program": "dft", "in_general": "The crystal is relaxed with density functional theory in a plane-wave PAW code, using r²SCAN+D4, with spin. That is r²SCAN, a meta-GGA functional, with the D4 correction for dispersion forces. DFT starts from a learned potential's guess (PET-MAD or PET-OMat) where that lies near the starting structure, and from the starting structure too where the guess goes far. A few collinear magnetic orders are tried wherever a moment survives, and the relaxation keeps the starting symmetry unless such an order lowers it. All this is at 0 K, for perfectly ordered crystals, without zero-point energy, spin–orbit coupling or a Hubbard U. D4 adds an attraction between pairs of atoms, whose strength goes by their elements, their numbers of neighbours and their estimated charges, and a term for triples. For many elements the pairs' strength can change abruptly with the number of neighbours, which put steps of up to 40 meV per atom in the energies of their measured crystals as we scaled the cells. Such steps turned up with Be, Na, Mg, K, Ca, Cr, Mn, Fe, Co, Ni, Rb, Sr, Tc, Ru, Pd, In, Sn, Cs, Ba, Eu, Re, Os, Tl and Pb, though seldom with some of them. Smaller ones, of up to about 7 meV per atom, also turned up with some of the other elements, most often Mo and W."}, "notes": ["The dispersion term of r²SCAN+D4 can change abruptly with an atom's number of neighbours. As we scaled measured crystals' cells, this put steps of up to 19 meV per atom in the energies of some with Ru. We didn't check this crystal or its elements' references for such a step. One could make its cell and energy wrong."], "structure": {"cell": {"a": 5.948}, "sites": [["Ru", "8c", 0.25, 0.25, 0.25], ["Ti", "4a", 0, 0, 0], ["Si", "4b", 0.5, 0.5, 0.5]], "relaxed_in": "r²SCAN+D4", "starting_structure": "a calculated one from the Materials Cloud three-dimensional crystals database, as copied in the data set Massive Atomic Diversity", "before_relaxation": {"space_group": "Fm-3m", "cell": {"a": 5.933}, "sites": [["Ru", "8c", 0.25, 0.25, 0.25], ["Ti", "4a", 0, 0, 0], ["Si", "4b", 0.5, 0.5, 0.5]]}}, "values": {"volume_Å3_per_atom": 13.15, "density_g_per_cm3": 8.78, "formation_energy_eV_per_atom": -0.988, "band_gap_eV": 0.09, "least_direct_gap_eV": 0.71, "magnetic_order": "none"}, "notes_on_the_results": {"notes": ["Relaxed Ru₂TiSi: space group Fm-3m, 4 atoms in the primitive cell, 13.15 Å³ per atom, 8.78 g/cm³", "Neighbours: Ru has 4 Ti at 2.58 Å, 4 Si at 2.58 Å and 6 Ru at 2.97 Å. Ti has 8 Ru at 2.58 Å and 6 Si at 2.97 Å. Si has 8 Ru at 2.58 Å and 6 Ti at 2.97 Å.", "Formation energy: −0.988 eV per atom, from hcp Ru (space group P6_3/mmc), ω-Ti (space group P6/mmm; r²SCAN+D4 puts this form 18 meV per atom lower than hcp Ti) and Si (space group Fd-3m).", "Magnetism: no moments. No lower state came from starting with parallel spins.", "Band gap (r²SCAN+D4): 0.09 eV, indirect, from Γ to X. The least direct gap is 0.71 eV, at Γ."]}, "run_times": {"this_calculation": ["The learned potential PET-MAD, first guess at the structure, which DFT may not use (4 atoms): 12 s on 4 vCPUs (Intel Xeon).", "r²SCAN+D4 single point, 5 runs (4 atoms): from 2 s (1,024 k-points) to 3 s (9×9×9 k-mesh, spin-polarised, light settings) on 4 vCPUs (AMD EPYC), summing to 13 s.", "r²SCAN+D4 relaxation, 2 runs (4 atoms): 3 s (7×7×7 k-mesh, 5 steps) and 6 s (16×16×16 k-mesh, 4 steps) on 4 vCPUs (AMD EPYC).", "r²SCAN+D4 single point with band energies, 2 runs (4 atoms, 1,024 k-points): 3 s (bands at 5 k-points) and 4 s (bands at 145 k-points) on 4 vCPUs (AMD EPYC).", "Together these used 2.7 vCPU-minutes."]}}